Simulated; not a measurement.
{"step": "PH* → H* + P*", "face": "θ-CuAl₂(101)", "about": "Part of a network of reactions for the thermal atomic layer deposition of CuAl2 on itself. The slab was cut from the crystal at rev-vdW-DF2's lattice (a = 6.044, c = 4.870 Å), and is 6.3 Å thick, with its lowest 42% of atoms held and Al and Cu outermost. In rev-vdW-DF2 its surface energy is 20% above that of the lowest face that was tried, (001), at chemical potentials midway between those of the film's equilibria with its two neighbouring solids. In rev-vdW-DF2's tests of this slab with Cl, CO and an adatom, a finer k-mesh than the energies' moved an energy of adsorption by up to 0.03 eV (2.5%), a wider cell (where the site was the same) by 0.01 eV (1.1%), and more held layers by 0.11 eV (10.4%), where the percentages are of those energies' mean size. By rev-vdW-DF2's static energies this ending would take up more Al even at the film's Al-poor limit, so a lone fragment here binds to a face that would probably be partly covered. The film is taken to be this form of the crystal, though it may grow in another, or be amorphous.", "method": "Plane-wave PAW DFT in our DFT code. rev-vdW-DF2 made the structures and vibrations, from starts that learned potentials proposed, and r²SCAN+rVV10, optB88-vdW and RPBE are single points on those structures. optB88-vdW is close kin to rev-vdW-DF2, so their agreement shows little, and RPBE has no dispersion, so it binds large fragments too weakly. A star marks what is adsorbed. Each fragment is alone in its cell on a clean face, where a film that grows is crowded and rough. Energies are electronic, with no zero-point energy unless they say so. The slab is Al48Cu24, with its lowest 30 atoms held, in a cell of 1.41 nm² by 22.5 Å, with a dipole correction. Its k-mesh is 2×2 shifted for structures and 3×3 shifted for energies, which are extrapolated from a Gaussian smearing of 0.2 eV. Each energy had a search for lower electronic states. rev-vdW-DF2's also tested for a magnet, and the other methods have spin only where it found one. Wavenumbers are with the slab held still, so by the reduced mass the stretch of a bond to one of its atoms is too low, by up to about half where that atom is much the lighter. Reactants and products are each at their lowest found, and apart, from runs that aren't among those timed here. Atoms count as bonded within 1.22 times the sum of their covalent radii plus 0.1 Å, and hollows of different stacking aren't told apart.", "search": "The learned potential PET-MAD began 18 scans and 40 guesses with the bonds half made, and refined the lowest, which it also tried at 24 other places. Another learned potential climbed from 32 copies of the lowest tops. DFT tried 4 of the lowest paths, and a lower one may exist. Moves between sites and conformers are taken to be faster than the step. One calculator jumped between all these structures, which is the likely cause of any warning on its trajectory's energy.", "known_errors": ["Against 15 barriers of small molecules on Ru, Rh, Ir and NiAl, derived from measurements (three are those of functionals that match molecular beams, one of them RPBE), the mean absolute error was 0.41 eV (46% of the mean size) in rev-vdW-DF2, 0.50 (55%) in r²SCAN+rVV10, 0.35 (39%) in optB88-vdW and 0.16 (18%) in RPBE. On average rev-vdW-DF2 put the 7 from the gas 0.56 eV (77%) too low, the 5 splittings on the surface 0.29 eV (31%) too low and the 3 recombinations 0.28 eV (22%) too high. In rev-vdW-DF2, 29 differences between them of over 0.2 eV (0.87 on average) were 58% off, and 86% had the right sign. So rev-vdW-DF2 missed our pass mark (0.2 eV and 25%, with differences under 50% off and 85% right in sign). RPBE met it. Trends between faces are barely tested. No measured case had a halogen, a precursor or a large ligand, or was on Mo or a silicide.", "A random 162 steps were searched again on PET-MAD alone, about three times as hard and from another seed. In rev-vdW-DF2 its top was over 0.1 eV lower (about 14% of a typical barrier) in 24, and that much higher in 11. Only 10 of the lower ones were converged saddles that lead to the products, and those were at most 0.5 eV lower.", "As a test of the program alone, VASP made r²SCAN+rVV10 single points on the same structures for 1099 steps of smaller fragments without spin. Its barriers differed from our DFT code's by a mean 0.004 eV (0.6% of their mean size), and by at most 0.03."], "outcome": "The top is a saddle that was converged on DFT's forces, with a negative curvature along its mode. DFT relaxations from its two sides gave the structures before and after it. Those could stop at 0.05 eV/Å, so either may be a shelf and no true minimum.", "top_above_the_reactants_eV": {"rev-vdW-DF2": 0.51, "r²SCAN+rVV10": 0.43, "optB88-vdW": 0.57, "RPBE": 0.53, "range": "0.14 eV, 27% of their mean size (0.14 eV without RPBE)"}, "reaction_energy_eV": {"rev-vdW-DF2": -0.3, "r²SCAN+rVV10": -0.32, "optB88-vdW": -0.23, "RPBE": -0.25, "range": "0.09 eV, 33% of their mean size (0.09 eV without RPBE)", "signs": "agree"}, "rates": {"about": "By transition-state theory, at kT/h over the highest in free energy of the top and the two sides, with no tunnelling, diffusion or count of equivalent paths. Where two fragments meet, a constant is per site, and is to be multiplied by both coverages. The adsorbate's atoms vibrate harmonically on a rigid slab, with imaginary modes and those under 50 cm⁻¹ raised to that, which understates the entropy of what is loosely bound.", "°C": [200, 300, 400], "forward": {"rev-vdW-DF2_zero_point_change_to_the_top_eV": -0.07, "rev-vdW-DF2_prefactor_over_the_top_at_300_°C_per_s": "5.0e+12", "log10_rate_constant_per_s": {"rev-vdW-DF2": [8.0, 8.9, 9.5], "r²SCAN+rVV10": [8.8, 9.5, 10.0], "optB88-vdW": [7.3, 8.3, 9.0], "RPBE": [7.8, 8.7, 9.3], "range": [1.5, 1.2, 1.0], "range_without_RPBE": [1.5, 1.2, 1.0]}}, "backward": {"rev-vdW-DF2_zero_point_change_to_the_top_eV": -0.04, "rev-vdW-DF2_prefactor_over_the_top_at_300_°C_per_s": "8.4e+12", "log10_rate_constant_per_s": {"rev-vdW-DF2": [4.8, 6.2, 7.3], "r²SCAN+rVV10": [5.3, 6.6, 7.6], "optB88-vdW": [4.8, 6.3, 7.3], "RPBE": [5.0, 6.5, 7.5], "range": [0.5, 0.4, 0.3], "range_without_RPBE": [0.5, 0.4, 0.3]}}}, "in_rev-vdW-DF2": {"apart": {"PH*": "P to 2 Al and 1 Cu", "H*": "H to 1 Al and 1 Cu", "P*": "P to 4 Al and 1 Cu"}, "along_the_path": {"before": {"eV_against_the_top_on_the_structures_mesh": -0.23, "parting_P1–H2_Å": 1.5, "bonded": "P to 2 Al and 1 Cu; H to 1 Cu"}, "top": {"eV_against_the_top_on_the_structures_mesh": 0.0, "parting_P1–H2_Å": 1.95, "bonded": "P to 2 Al and 1 Cu; H to 1 Cu"}, "after": {"eV_against_the_top_on_the_structures_mesh": -0.33, "parting_P1–H2_Å": 2.91, "bonded": "P to 2 Al and 1 Cu; H to 1 Al and 1 Cu"}}, "at_the_top": {"bonds_to_the_slab_Å": {"P1–Cu(s)": [2.34], "P1–Al(s)": [2.36, 2.39], "H2–Cu(s)": [1.61]}, "bader_charge_e": -1.39, "bader_charges_e": {"P1": -1.15, "H2": -0.24}, "work_function_eV": {"clean": 4.6, "with_it": 4.66}, "d_band_centre_of_the_bonded_atoms_when_clean_eV": -3.3, "largest_move_of_a_slab_atom_Å": 0.21, "wavenumbers_cm-1": "823i 196 200 315 489 1442", "structure_Å": "P1 0.00 0.00 1.41; H2 -0.47 1.87 1.11; Al(s) -0.94 -1.01 -0.55; Cu(s) 0.21 1.56 -0.32; Al(s) 1.82 -0.47 -0.02"}}, "run_times": ["a search for a fragment's poses with the learned potential PET-MAD (74 atoms): 95 s on 16 vCPUs (Intel Xeon).", "a search for a step's saddles with the learned potential PET-MAD (74 atoms): 341 s on 16 vCPUs (Intel Xeon).", "rev-vdW-DF2 search for a saddle and its ends in our DFT code, with the learned potential PET-MAD choosing the steps, 2 runs (74 atoms): 240 to 2,014 s each on 16 vCPUs (AMD EPYC, Intel Xeon).", "rev-vdW-DF2 relaxation of a slab in our DFT code (72 atoms): 53 s on 16 vCPUs (Intel Xeon).", "rev-vdW-DF2 single point on a slab in our DFT code, with a search for lower electronic states, 3 runs (72 to 74 atoms): 18 to 282 s each on 16 vCPUs (AMD EPYC, Intel Xeon).", "r²SCAN+rVV10 single point on a slab in our DFT code, with a search for lower electronic states, 2 runs (72 to 74 atoms): 139 to 152 s each on 16 vCPUs (AMD EPYC, Intel Xeon).", "optB88-vdW single point on a slab in our DFT code, with a search for lower electronic states, 2 runs (72 to 74 atoms): 28 to 85 s each on 16 vCPUs (AMD EPYC, Intel Xeon).", "RPBE single point on a slab in our DFT code, with a search for lower electronic states, 2 runs (72 to 74 atoms): 21 to 88 s each on 16 vCPUs (AMD EPYC, Intel Xeon).", "searches for saddles and their ends with a learned potential, and not DFT (74 atoms): 5 s on one shared H100.", "rev-vdW-DF2 force constants of an adsorbate by finite differences in our DFT code (74 atoms): 247 s on 16 vCPUs (Intel Xeon)."]}